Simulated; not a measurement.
{"film": "amorphous In–Ga–Zn oxide (In:Ga:Zn = 2:1:2)", "defect": "one added H", "method": "Plane-wave PAW DFT in VASP 6.6.1, with the potentials In_d, Ga_d_GW, Zn, O and H, at 450 eV, in a periodic amorphous cell of about 72 metal atoms, made self-consistent at the one k-point (¼, ¼, ¼). Each run begins with a rough one in PBEsol, which in a charged cell gives a BRMIX warning, as it starts from neutral atoms. Every run is a single point at a structure that r²SCAN relaxed in our DFT code, in a cell that a learned potential had quenched. A defect's structure is a minimum from a search about one site. It needn't be the lowest there, nor its charge the stable one. The cell has one defect for about 100 O, and a uniform background cancels any charge. Its O are matched to the perfect film's by the least movement, which also names any vacant site, and a distance from the defect is from the nearest of that site and its H. r²SCAN and LAK are meta-GGAs, and HSE06 is a screened hybrid. A shift is a core electron's binding energy, as XPS sees it, less its element's mean in the perfect cell. An initial-state shift has no hole, and is that of the depth of r²SCAN's 1s level, for the metals too. A shift with the hole comes from the cost in total energy of taking an electron from one atom's O 1s, In 3d, Ga 2p or Zn 2p shell and out of the cell, while the valence electrons relax, without spin, and the atoms and the other core electrons are held. That cost less the 1s level's depth is set against its mean over eight O, or two atoms of that metal, drawn at random from the perfect cell, and the difference is added to the initial-state shift. A defect's cell is aligned with the perfect one on the levels of the half of the atoms that lie furthest from the defect. The atoms described are any hydroxyl's O, the nearest metal to any H on metal and, where electrons are trapped, the nearby metal or pair of metals whose spheres gain most s electrons in r²SCAN. Beside an H, those must also match the metals that hold the electrons in our DFT code. If that leaves no O or no metal, the most changed one is added, which is that within 4 Å whose 1s level the defect moves most, up or down. In, Ga and Zn count as bonded to O within 2.65, 2.35 and 2.5 Å, and to H within 2.45, 2.2 and 2.25, and H to O within 1.3.", "film's_making": "The film is modelled by 7 cubic, periodic and stoichiometric cells of 161 atoms, with no surface and no hydrogen of their own. A learned potential cooled each from a melt, at 10 K/ps from 1,900 to 700 K, at no pressure. 1 more of this film's cells was dropped for beginning to crystallise. r²SCAN relaxed the cells to zero pressure, though a cube keeps a shear stress of about 1 GPa, and aged them: it put a vacancy (neutral, and +2) or a proton at each O, or a hydride beside each metal atom, relaxed, undid that and relaxed again, and kept any form that was over 0.04 eV lower with no O–O or metal–metal bond. A wider search can still find lower ones. A sputtered or ALD film isn't made so, and its structure may differ.", "known_errors": "An initial-state shift can have the wrong sign beside a defect: in our first 450 or so defects, r²SCAN's hole added 0.4 to 1.0 eV at a hydroxyl, and took 0.3 to 1.0 eV from a metal with trapped electrons, 0.2 ± 0.1 from a hydride's metal and 0.1 ± 0.2 from an O beside a vacancy. Beside a charged defect that was alone, with no free carriers, the shifts would be roughly 0.2 eV higher for each positive charge and lower for each negative one, which can be 100% of them, and that isn't added. The few drawn atoms leave the zero of the shifts with a hole unsure by about 0.04 eV, or 8% of a shift of 0.5 eV. In five defects' cells, a cutoff of 600 eV or four k-points moved r²SCAN's shifts by at most 0.01 eV, or 2% of their mean size. Between gases, such shifts were within about 5% of those of PySCF with all electrons, though each metal had only two or three gases. No larger cell was tried, and no second code has repeated a film.", "lab_check": "Against hydroxyls' measured O 1s shifts in eight crystalline hydroxides and oxyhydroxides, r²SCAN's were 14% (0.16 eV) off on average, mostly too small, which passes our bar of 25%. LAK's and HSE06's were 12% off. In amorphous InGaZnO₄, ZnGa₂O₄ and ZnAl₂O₄, seven separations of O 1s from a metal's line, less the same in that metal's own oxide, were 92% (0.23 eV) off in r²SCAN, which misses that bar, though the sources themselves scatter by 0.1 to 0.3 eV. The shifts of metal–metal bonds in GaSe and InSe had the right sign and were 33% too small, but are too few for a test. No shift at a vacancy or a hydride was checked.", "series": "XPS shifts: added H atoms in amorphous In–Ga–Zn oxide (In:Ga:Zn = 2:1:2)", "cell": {"name": "cell 4, site 157", "atoms_with_no_defect": "In28 Ga14 Zn28 O91", "side_Å": 12.72, "film's_density_g/cm³": 6.03}, "charge": "−1", "hydrogen_is": "H on metal", "atoms_within_4_Å_of_the_defect_or_described_below,_by_their_numbers_in_this_cell,_xyz_in_Å": "H 161: 0.00 0.00 0.00; Ga 32: 0.72 -1.53 0.39; Ga 29: -1.65 -0.09 0.59; O 149: -0.99 -1.80 1.14; O 145: 1.83 1.39 0.70; O 82: 1.79 -1.20 -1.15; O 157: -2.40 0.19 -1.03; O 87: -1.46 1.35 1.76; In 10: 2.06 0.99 -1.35; O 134: 0.00 0.71 -2.56; Zn 50: 0.34 -1.17 -2.72; O 109: 1.58 -1.49 2.12; Ga 35: -1.76 1.38 -2.38; In 26: 2.70 0.38 2.31; O 102: -1.82 2.89 -1.12; Zn 61: -0.29 -1.85 3.12; O 147: 1.13 -3.45 0.30; Ga 41: -2.10 2.90 0.96; In 18: 1.18 2.98 1.88; O 124: -3.30 -0.67 1.60; O 75: 1.69 3.10 -1.66; O 81: -0.39 3.87 0.81", "about_this_form": ["This form came from a search for H on metal, which usually isn't the lowest at this charge: in r²SCAN a hydroxyl beside a metal–metal bond is often lower."], "atoms": [{"line": "O 1s of atom 145", "is": "the most changed O within 4 Å", "neighbours_(and_how_many_O_each_metal_has)": "In at 2.09 Å (6 O), In at 2.09 Å (4 O), In at 2.10 Å (6 O)", "from_the_defect_Å": 2.4, "in_the_perfect_film": "In at 2.14 Å (5 O), In at 2.15 Å (6 O), In at 2.18 Å (6 O), Ga at 2.28 Å (5 O)", "moved_from_there_Å": 0.68, "initial-state_shift_in_r²SCAN_eV": -0.7, "of_which_the_change_from_the_perfect_film_eV": -0.77, "shift_with_the_hole_eV": {"r²SCAN": -0.73, "LAK": -0.74, "HSE06": -0.73}}, {"line": "Ga 2p of atom 32", "is": "the nearest metal to an H on metal", "neighbours": "O at 1.89, 1.90, 1.93 and 1.96 Å; H at 1.74 Å; nearest metal Zn at 2.78 Å", "from_the_defect_Å": 1.74, "in_the_perfect_film": "O at 1.84, 1.85, 1.90, 2.00 and 2.28 Å; nearest metal Zn at 2.76 Å", "moved_from_there_Å": 0.3, "initial-state_shift_in_r²SCAN_eV": 0.12, "of_which_the_change_from_the_perfect_film_eV": -0.15, "shift_with_the_hole_eV": {"r²SCAN": -0.08, "LAK": -0.06, "HSE06": -0.08}}], "other_atoms_within_4_Å": {"columns": "the atom (and its neighbours), its distance from the defect in Å, its initial-state shift in r²SCAN, and the change in that from the perfect film, in eV", "rows": ["Ga 29 (4 O and 1 H, was 4 O) 1.76 -0.31 -0.05", "O 149 (Ga2Zn2) 2.35 -0.09 -0.49", "O 82 (InGaZn2) 2.44 0.09 -0.15", "O 157 (InGa2) 2.62 -0.62 -0.13", "O 87 (Ga2Zn, was InGa2) 2.65 -0.27 -0.28", "In 10 (6 O) 2.66 -0.11 -0.09", "O 134 (In2GaZn) 2.66 -0.19 -0.03", "Zn 50 (4 O) 2.98 0.00 -0.22", "O 109 (In2GaZn) 3.03 0.33 -0.04", "Ga 35 (5 O) 3.26 -0.29 0.05", "In 26 (6 O) 3.57 -0.26 -0.09", "O 102 (In2Ga2) 3.59 0.25 0.14", "Zn 61 (5 O) 3.64 0.09 -0.16", "O 147 (InGaZn2) 3.64 0.14 0.12", "Ga 41 (5 O) 3.71 -0.05 0.03", "In 18 (4 O, was 5 O) 3.72 0.04 -0.23", "O 124 (Ga2Zn2, was Ga2Zn) 3.73 -0.02 -0.12", "O 75 (In2Zn) 3.90 -0.49 -0.11", "O 81 (In2GaZn) 3.97 0.31 0.07"]}, "initial-state_shifts_in_r²SCAN_of_the_cell's_91_O": {"mean_change_from_the_perfect_film_of_the_12_within_4_Å_eV": -0.15, "greatest_eV": {"here": 0.91, "at_the_same_sites_in_the_perfect_film": 0.84}, "number_over_+0.8_eV": {"here": 1, "at_the_same_sites_in_the_perfect_film": 3}}, "rough_addition_to_the_shifts_beside_the_defect_if_it_were_alone,_with_no_background_or_free_carriers,_as_a_point_charge_in_the_film's_calculated_static_permittivity_eV": -0.2, "mean_seconds_for_one_hole_on_16_vCPUs,_with_the_last_two_starting_from_r²SCAN's_orbitals": {"the start in PBEsol": 243, "r²SCAN": 462, "LAK": 592, "HSE06": 2943}, "run_times": ["r²SCAN ground state, with core levels and field gradients, in VASP, 2 runs (161 to 162 atoms): 619 to 863 s each on 16 vCPUs (AMD EPYC, Intel Xeon).", "single points with a core hole in r²SCAN, then LAK, then HSE06, in VASP, 2 runs (162 atoms): 4,074 to 4,409 s each on 16 vCPUs (AMD EPYC).", "LAK ground state, with core levels and field gradients, in VASP (162 atoms): 804 s on 16 vCPUs (Intel Xeon).", "HSE06 ground state, with core levels and field gradients, in VASP (162 atoms): 3,433 s on 16 vCPUs (Intel Xeon)."]}